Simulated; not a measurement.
{"formula": "C17H8Br2O3", "space_group": "C2/c", "property": "effective masses", "method": {"name": "r²SCAN+rVV10 without spin–orbit coupling or phonons, as the bare bands' conductivity masses, averaged over each edge's carriers at 300 K", "program": "The DFT code and BoltzTraP2 26.3.1", "known_error": "We have no test on crystals of molecules or on bands as narrow as its electrons', whose masses depend strongly on the functional, and whose real carriers often hop as small polarons."}, "notes": ["A carrier's mass is the harmonic mean over directions.", "The distance to the next band is the least at one k-point, among the states within 0.1 eV of the edge.", "A density-of-states mass gives the effective density of states at 300 K, and can lie under the conductivity mass where a band isn't parabolic.", "The remaining notes are on the crystal's structure and ground state.", "In a crystal of molecules, the gap in r²SCAN+rVV10 was typically 35 to 45% narrower than by G₀W₀ in our tests."], "structure": {"cell": {"a": 29.562, "b": 6.203, "c": 7.726, "beta": 106.18}, "sites": [["C", "4e", 0, 0.0037, 0.25], ["C", "8f", 0.0368, 0.1158, 0.6989], ["C", "8f", 0.0534, 0.3228, 0.7234], ["C", "8f", 0.0947, 0.3265, 0.6621], ["C", "8f", 0.0995, 0.1166, 0.6014], ["C", "8f", 0.1295, 0.4798, 0.6626], ["C", "8f", 0.1363, 0.0512, 0.5361], ["C", "8f", 0.1673, 0.4115, 0.6044], ["C", "8f", 0.171, 0.2027, 0.5399], ["H", "8f", 0.0391, 0.4554, 0.7818], ["H", "8f", 0.1274, 0.3583, 0.2118], ["H", "8f", 0.1387, 0.1109, 0.9879], ["H", "8f", 0.2013, 0.1594, 0.4941], ["O", "4e", 0, 0.202, 0.25], ["O", "8f", 0.0645, 0.0117, 0.1237], ["Br", "8f", 0.2179, 0.3945, 0.1161]], "relaxed_in": "r²SCAN+rVV10", "starting_structure": "a measured one from the Crystallography Open Database"}, "values": {"electron_mass_mₑ": 6.8, "electron_masses_by_direction_mₑ": {"at 8° from c": 4.5, "along b": 7.7, "at 8° from the normal to the bc plane": 11}, "electron_density_of_states_mass_mₑ": 4.4, "effective_density_of_conduction_states_at_300_K_per_cm3": 2.3e+20, "conduction_bottom_at": "Γ", "distance_to_the_next_conduction_band_eV": 0.06, "hole_mass_mₑ": 2.9, "hole_masses_by_direction_mₑ": {"at 12° from [10−1]": 2.2, "across that direction": 3.5}, "hole_density_of_states_mass_mₑ": 2.3, "effective_density_of_valence_states_at_300_K_per_cm3": 8.8e+19, "valence_top_at": "Γ", "distance_to_the_next_valence_band_eV": 0.2}, "ground_state": {"method": "r²SCAN+rVV10", "program": "dft", "energy_above_hull_meV_per_atom": 304, "magnetic_order": "none"}, "run_times": {"this_property": ["r²SCAN+rVV10 single point with band energies, 5 runs (60 atoms, 15 k-points): from 15 s (bands at 25 k-points) to 1.9 min (bands at 320 k-points) on 16 vCPUs, summing to 5.1 min.", "BoltzTraP2, band interpolation and Boltzmann transport (60 atoms, 8 bands, 300 irreducible k-points): 3 s on 4 vCPUs (AMD EPYC).", "Together these used 81 vCPU-minutes."]}}